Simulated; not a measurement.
{"formula": "Sc6TeO12", "space_group": "R-3", "property": "point defect", "of": {"defect": "N on O's site", "site": ["O", "18f", 0.0286, 0.1881, 0.8821]}, "method": {"name": "HSE06 supercell at one k-point, with the atoms held where r²SCAN left them after a search in PBEsol, and corrected for its size", "program": "VASP 6.6.1, with our DFT code for the band gap and the permittivities, and pydefect 0.10.1 for the correction"}, "notes": ["VASP then ran HSE06 on four of the defect's structures and on the perfect cell, with the atoms held. Those are the states that were stable in r²SCAN or might become so, and the hybrid hasn't tested any other charge. The valence-band top is the perfect cell's highest level, moved by r²SCAN's step from its k-point to the true top, and the gap of 5.4 eV is HSE06's by our DFT code. These values leave out spin–orbit coupling, which hardly changes the ground state's gap.", "Only the nearest neighbours are listed, so longer bonds may be left out.", "The remaining notes are on the crystal's structure and ground state.", "The gap in r²SCAN is typically 20 to 30% too narrow, by our tests."], "caution": "Some of these results are doubtful; see the notes after them.", "structure": {"cell": {"a": 9.253, "c": 8.734}, "sites": [["Sc", "18f", 0.0342, 0.2491, 0.64], ["Te", "3a", 0, 0, 0], ["O", "18f", 0.0252, 0.2182, 0.3959], ["O", "18f", 0.0286, 0.1881, 0.8821]], "relaxed_in": "r²SCAN", "starting_structure": "a calculated one from the Materials Cloud three-dimensional crystals database, as copied in the data set Massive Atomic Diversity"}, "values": {"host_band_gap_eV": 5.4, "stable_charges": null, "transition_levels": [{"charges": "+2/0", "above_valence_band_eV": null, "below_conduction_band_eV": null}, {"charges": "0/-1", "above_valence_band_eV": 2.12, "below_conduction_band_eV": 3.28}]}, "ground_state": {"method": "r²SCAN", "program": "our DFT code", "energy_above_hull_meV_per_atom": 0, "magnetic_order": "none"}, "notes_on_the_results": {"notes": ["Charges from +3 to −1 were calculated, in a supercell of 114 atoms whose images lie 11.1 Å apart. There, at one mean-value k-point, away from Γ, VASP relaxed 19 defect structures with PBEsol, and then, with r²SCAN, the best at each charge that the defect held. A relaxation stops, often at its first step in the second functional, once it is predicted to gain under 4 meV more in the first or 8 meV in the second, and that gain is counted. One that runs out of steps may have up to 50 meV left. The size correction (after Kumagai and Oba) uses a static permittivity of 17.1 to 18.2 by axis. Of two sites it is on the one that is lowest at a charge of −1, by 0.81 eV in PBEsol. Its other charges were started only there, and on another site its levels may differ.", "At a charge of +1 it was run only without spin, between two states that have spin. So a lower state there may have been missed, and the level that skips it isn't settled.", "As the Fermi level rises through the gap, the defect's charge seems to go from +2 to 0, then −1. (+2/0) isn't settled, and came out 2.00 eV above the valence-band top and 3.41 eV below the conduction-band bottom. It takes more than one electron at once, but there the charge +1 lies 0.00 eV higher, so near that a negative U isn't shown. (0/−1) lies 2.12 eV above the valence-band top and 3.28 eV below the conduction-band bottom.", "Counting from the valence-band top, the study from r²SCAN's energies, in the same gap, has (+2/0) at 1.82 eV; (0/−1) at 2.10 eV.", "At a charge of −1, it has 1 Te at 1.91 Å and 3 Sc at 2.15 to 2.36 Å, where O had 1 Te at 1.92 Å and 3 Sc at 2.18 to 2.66 Å. At a charge of 0, with one unpaired electron and 77% of the atoms' spin on one N, it has 1 Te at 1.98 Å and 3 Sc at 2.20 to 2.83 Å, where O had 1 Te at 1.92 Å and 3 Sc at 2.18 to 2.66 Å. At a charge of +2, with one unpaired electron and 88% of the atoms' spin on one N and one O, it has 1 O at 1.34 Å, 1 Te at 2.07 Å and 1 Sc at 2.16 Å, where O had 1 Te at 1.92 Å and 3 Sc at 2.18 to 2.66 Å (of which 2 Sc are now 2.92 to 3.00 Å away), and lies 0.7 Å off the site, and one O atom has moved 1.1 Å towards the defect's site.", "At a charge of 0, HSE06 leaves a force of 0.7 eV/Å, net of any in the perfect cell, on an atom, so that state might gain up to some tenths of an eV by relaxing.", "HSE06 often makes so wide a gap too narrow, by a few tenths of an eV or, in the widest, by over 2 eV, so levels may lie further from one edge or both than is given, and one just inside the true gap may be missed."], "on_the_method": {"known_error": "Only two deep acceptors' levels were checked, which were 0.06 and 0.13 eV deeper than measured."}}, "run_times": {"this_property": ["Our DFT code, HSE06 single point with band energies (19 atoms, 3×3×3 k-mesh, bands at 5 k-points): 76 s on 16 vCPUs (AMD EPYC).", "Our DFT code, r²SCAN single point with band energies (19 atoms, 100 k-points, bands at 4 k-points): 11 s on 4 vCPUs (AMD EPYC).", "Our DFT code, r²SCAN DFPT Γ-point phonons, permittivity and Born charges with their ground state (19 atoms, 54 k-points, further k-points of its own for the field's response): 33 s on 16 vCPUs (AMD EPYC).", "pydefect, finite-size charge corrections, 23 runs: 2 to 4 s each on 4 vCPUs, summing to 54 s.", "Its runs, timed or not, include those on the perfect crystal, and the semilocal search for the defect's structures."]}}